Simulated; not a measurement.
{"formula": "La5Si3", "space_group": "I4/mcm", "property": "relaxed structure and ground state", "method": {"name": "revPBE", "program": "dft", "in_general": "The crystal is relaxed with density functional theory in a plane-wave PAW code, using revPBE, a GGA functional, with spin. DFT starts from a learned potential's guess (PET-MAD or PET-OMat) where that lies near the starting structure, and from the starting structure too where the guess goes far. A few collinear magnetic orders are tried wherever a moment survives, and the relaxation keeps the starting symmetry unless such an order lowers it. All this is at 0 K, for perfectly ordered crystals, without zero-point energy, spin–orbit coupling, a Hubbard U or long-range dispersion forces."}, "values": {"volume_Å3_per_atom": 28.57, "density_g_per_cm3": 5.66, "formation_energy_eV_per_atom": -0.594, "band_gap_eV": 0.0, "magnetic_order": "none"}, "structure": {"cell": {"a": 8.056, "c": 14.088}, "sites": [["La", "4c", 0, 0, 0], ["La", "16l", 0.1786, 0.6786, 0.1463], ["Si", "4a", 0, 0, 0.25], ["Si", "8h", 0.3867, 0.8867, 0]], "relaxed_in": "revPBE", "starting_structure": "a measured one from the Crystallography Open Database", "before_relaxation": {"space_group": "I4/mcm", "cell": {"a": 7.976, "c": 14.107}, "sites": [["La", "4c", 0, 0, 0], ["La", "16l", 0.1769, 0.6769, 0.1466], ["Si", "4a", 0, 0, 0.25], ["Si", "8h", 0.3865, 0.8865, 0]]}}, "measured": ["Measured at an unlisted temperature: a = 7.976 Å and c = 14.107 Å (Gout et al., Journal of Alloys and Compounds 338, 153, 2002; COD 1531377). The relaxed volume is 1.9% larger. In the measured cell, the relaxed fractional coordinates put every atom within 0.02 Å of its measured place."], "notes_on_the_results": {"notes": ["Relaxed La₅Si₃: space group I4/mcm, 16 atoms in the primitive cell, 28.57 Å³ per atom, 5.66 g/cm³", "Neighbours: La1 has 6 Si (4 at 3.25 and 2 at 3.52 Å) and 8 La at 3.61 Å. La2 has 5 Si (1 at 3.14, 2 at 3.17 and 2 at 3.30 Å) and 11 La (3 at 3.34 to 3.61 and 8 at 4.07 to 4.19 Å). Si1 has 10 La (8 at 3.30 and 2 at 3.52 Å). Si2 has 1 Si at 2.58 Å and 8 La (2 at 3.14, 4 at 3.17 and 2 at 3.25 Å).", "Formation energy: −0.594 eV per atom, from double hcp La (space group P6_3/mmc) and Si (space group Fd-3m).", "Magnetism: no moments. No lower state came from starting with parallel or opposed spins.", "Band gap (revPBE): none, so it is a metal. The density of states at the Fermi level, averaged over about 0.1 eV, is 1.14 per eV per atom."]}, "run_times": {"this_calculation": ["revPBE single point, 12 runs (16 atoms): from 7 s (72 k-points, light settings) to 1.7 min (75 k-points, spin-polarised, light settings) on 4 vCPUs, summing to 6.1 min.", "revPBE single point, 5 runs (spin-polarised, light settings): from 12 s (32 atoms, 36 k-points) to 26 s (32 atoms, 54 k-points) on 16 vCPUs, summing to 87 s.", "revPBE relaxation (16 atoms, 5×5×5 k-mesh, 6 steps): 10 s on 16 vCPUs (AMD EPYC).", "revPBE single point with band energies (16 atoms, 5×5×5 k-mesh, bands at 61 k-points): 10 s on 16 vCPUs (AMD EPYC).", "Together these used 53 vCPU-minutes."]}}